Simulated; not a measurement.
{"formula": "Pd2ZrSn", "space_group": "Fm-3m", "property": "relaxed structure and ground state", "method": {"name": "PBEsol", "program": "dft", "in_general": "The crystal is relaxed with density functional theory in a plane-wave PAW code, using PBEsol, a GGA functional, with spin. DFT starts from a learned potential's guess (PET-MAD or PET-OMat) where that lies near the starting structure, and from the starting structure too where the guess goes far. A few collinear magnetic orders are tried wherever a moment survives, and the relaxation keeps the starting symmetry unless such an order lowers it. All this is at 0 K, for perfectly ordered crystals, without zero-point energy, spin–orbit coupling, a Hubbard U or long-range dispersion forces."}, "structure": {"cell": {"a": 6.546}, "sites": [["Pd", "8c", 0.25, 0.25, 0.25], ["Zr", "4a", 0, 0, 0], ["Sn", "4b", 0.5, 0.5, 0.5]], "relaxed_in": "PBEsol", "starting_structure": "a calculated one from the Materials Cloud three-dimensional crystals database, as copied in the data set Massive Atomic Diversity", "before_relaxation": {"space_group": "Fm-3m", "cell": {"a": 6.542}, "sites": [["Pd", "8c", 0.25, 0.25, 0.25], ["Zr", "4a", 0, 0, 0], ["Sn", "4b", 0.5, 0.5, 0.5]]}}, "values": {"volume_Å3_per_atom": 17.53, "density_g_per_cm3": 10.01, "formation_energy_eV_per_atom": -0.771, "band_gap_eV": 0.0, "magnetic_order": "none"}, "notes_on_the_results": {"notes": ["Relaxed Pd₂ZrSn: space group Fm-3m, 4 atoms in the primitive cell, 17.53 Å³ per atom, 10.01 g/cm³", "Neighbours: Pd has 4 Zr at 2.83 Å, 4 Sn at 2.83 Å and 6 Pd at 3.27 Å. Zr has 8 Pd at 2.83 Å and 6 Sn at 3.27 Å. Sn has 8 Pd at 2.83 Å and 6 Zr at 3.27 Å.", "Formation energy: −0.771 eV per atom, from fcc Pd (space group Fm-3m), hcp Zr (space group P6_3/mmc) and white Sn (space group I4_1/amd; PBEsol puts this form 26 meV per atom lower than grey Sn).", "Magnetism: no moments. No lower state came from starting with parallel or opposed spins.", "Band gap (PBEsol): none, so it is a metal. The density of states at the Fermi level, averaged over about 0.1 eV, is 0.43 per eV per atom."]}, "run_times": {"this_calculation": ["PBEsol single point, 8 runs: from 3 s (4 atoms, 5×5×5 k-mesh, spin-polarised) to 8 s (8 atoms, 256 k-points, spin-polarised, light settings) on 4 vCPUs (AMD EPYC), summing to 38 s.", "PBEsol relaxation, 2 runs (4 atoms): 4 s (8×8×8 k-mesh, 5 steps) and 7 s (14×14×14 k-mesh, 4 steps) on 4 vCPUs (AMD EPYC).", "PBEsol single point with band energies (4 atoms, 9×9×9 k-mesh, bands at 108 k-points): 5 s on 4 vCPUs (AMD EPYC).", "Together these used 3.6 vCPU-minutes."]}}